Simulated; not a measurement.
{"formula": "ZrCoAu", "space_group": "Cmcm", "property": "magnetic moments under pressure", "method": {"name": "r²SCAN, from cells of slightly less and more volume with the shape and atoms relaxed, at 0 K", "program": "dft", "known_error": "In our tests of r²SCAN on three strongly magnetic metals, the net moment's fall with pressure was within 12% of the measured one in two of them, but three times too small in YFe₂, and in 29 crystals whose d ln m/d ln V was 1 or more, another meta-GGA found no magnetic order in half, and typically differed by a factor of two in the rest."}, "notes": ["The values leave out spin–orbit coupling.", "The remaining notes are on the crystal's structure and ground state.", "r²SCAN puts the magnetic metals Cr, Fe and Co too low in energy beside many of their compounds, so one that has been made can seem unstable, most of all where that element is among its competing phases.", "r²SCAN can give a metal moments that are too large, or that the real one lacks, and can choose the wrong order."], "caution": "The crystal's structure or ground state is in some doubt; see the notes after the results.", "structure": {"cell": {"a": 3.387, "b": 16.419, "c": 3.622}, "sites": [["Zr", "4c", 0, 0.1069, 0.25], ["Co", "4c", 0, 0.4578, 0.25], ["Au", "4c", 0, 0.2956, 0.25]], "relaxed_in": "r²SCAN", "starting_structure": "a calculated one from the Alexandria database"}, "values": {"log_moment_slope_with_log_volume": 1.65, "hydrostatic_bulk_modulus_GPa": 150}, "ground_state": {"method": "r²SCAN", "program": "dft", "energy_above_hull_meV_per_atom": 51, "magnetic_order": "antiferromagnetic", "kind_of_order_is_decided_in_this_method": false}, "notes_on_the_results": {"notes": ["With 2% less and more volume (steps of 0.02 in ln V), and the shape and atoms relaxed, in the same magnetic order, the pressure changes by +3.13 and −2.86 GPa, which is a bulk modulus of 150 GPa. Each 1% of volume changes a by 0.42%, b by 0.32% and c by 0.25%.", "The integral of the spin density's size, which is 0.57 μB per atom, changes by −3.33% when squeezed and by +3.29% when stretched, so d ln m/d ln V is 1.65.", "The remaining notes are on the crystal's structure and ground state.", "The magnetic order is undecided, since the lowest states are too close to rank with confidence."]}, "run_times": {"this_property": ["r²SCAN relaxation in a fixed cell, 8 runs (12 atoms, 440 k-points, spin-polarised): from 15 s (2 steps) to 65 s (4 steps) on 16 vCPUs, summing to 4.0 min."]}}